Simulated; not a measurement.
{"formula": "Ti4IrSb2", "space_group": "I4/mcm", "property": "Bader charges", "method": {"name": "r²SCAN, with Bader's analysis of the density", "program": "our DFT code", "known_error": "In our tests on over 100 crystals, our DFT code's and VASP's mean charges of an element differed by 0.01 e in the median, and by about 0.3 e at most, in perchlorates, where our DFT code's match a calculation with all the electrons."}, "notes": ["A Bader charge is not an oxidation state: in a salt it's usually smaller, and in an alloy it also counts how the atoms share the space.", "Our own script averages the atoms' charges, and gives any maximum of the density on a bond between two like atoms of a non-metal or metalloid to those atoms.", "Electrons between the atoms, as in an electride, count as an atom's unless the density has a maximum there.", "The values leave out spin–orbit coupling."], "caution": "The crystal's structure or ground state is in some doubt; see the notes after the results.", "values": {"mean_charges_e": {"Ti": 1.22, "Ir": -2.13, "Sb": -1.39}, "mean_basin_volumes_Å3": {"Ti": 11.9, "Ir": 23.0, "Sb": 33.4}}, "structure": {"cell": {"a": 10.391, "c": 5.089}, "sites": [["Ti", "16k", 0.0833, 0.2067, 0], ["Ir", "4a", 0, 0, 0.25], ["Sb", "8h", 0.1458, 0.6458, 0]], "relaxed_in": "r²SCAN", "starting_structure": "a calculated one, made by putting other elements into a structure from the Materials Project or the Crystallography Open Database and relaxing it with the learned potential PET-OMat"}, "ground_state": {"method": "r²SCAN", "program": "our DFT code", "energy_above_hull_meV_per_atom": 55, "magnetic_order": "antiferromagnetic"}, "notes_on_the_results": {"notes": ["The remaining notes are on the crystal's structure and ground state.", "DFT often gives a metal weak moments that the real one lacks, so this one's may not be real."]}, "run_times": {"this_property": ["Our DFT code, r²SCAN single point with Bader charges (28 atoms, 160 k-points, spin-polarised): 1.8 min on 16 vCPUs (AMD EPYC)."]}}